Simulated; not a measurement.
{"formula": "YZn4Ga2", "space_group": "Cmmm", "property": "relaxed structure and formation energy", "method": {"name": "r²SCAN", "program": "dft", "known_error": "On alloys and other crystals with few anions or none in our tests, it missed measured formation enthalpies by 0.05 eV per atom and volumes by 1.5% on average. Its competing phases and elements may have used any of our builds. Put on one zero, their energies agreed within 0.13 meV per atom in nine of ten, but about one magnetic run in fifty ended in another state."}, "notes": ["A learned potential took the relaxation's first steps, and DFT finished it. No distortion of lower symmetry was looked for, except any that an order of spins or orbitals brings, so the crystal may be unstable against one.", "The hull is built from a list of measured and predicted phases of these elements, in the same method. Most of those were relaxed by a learned potential and then loosely by DFT, which in a few left the potential's cell as it was.", "In our tests the cohesive energies of 22 transition metals missed by 0.4 eV per atom on average, and a compound carries its elements' errors in proportion.", "The states at the Fermi level are averaged over about 0.1 eV.", "A label such as Zn1 counts that element's sites, in the structure's order.", "The formation energy is relative to hcp Y (ferromagnetic in r²SCAN, unlike the real metal; the moments lower that metal by about 40 meV per Y atom), hcp Zn and α-Ga.", "Our list of phases has no other structure of this formula, so none was compared."], "values": {"formation_energy_eV_per_atom": -0.334, "energy_above_hull_meV_per_atom": 46, "cohesive_energy_eV_per_atom": 2.57, "band_gap_eV": 0.0, "states_at_fermi_level_per_eV_per_atom": 0.27, "unenhanced_sommerfeld_coefficient_mJ_per_K2_per_mol_of_atoms": 0.64, "density_g_per_cm3": 6.88, "volume_Å3_per_atom": 16.89, "magnetic_order": "none", "dimensions_of_bonding": 3, "is_polar": false, "nearest_neighbours_Å": {"Ga–Ga": 2.43, "Zn–Ga": 2.51, "Y–Ga": 3.1}, "neighbours": {"Y": "8 Ga at 3.10 Å and 8 Zn (4 at 3.36 and 4 at 3.43 Å)", "Zn1": "2 Ga at 2.54 Å, 8 Zn (2 at 2.66, 2 at 2.69 and 4 at 2.86 Å) and 2 Y at 3.43 Å [cuboctahedron]", "Zn2": "2 Ga at 2.51 Å, 8 Zn (2 at 2.69, 2 at 2.75 and 4 at 2.86 Å) and 2 Y at 3.36 Å [1 more Ga at 3.34 Å]", "Ga": "1 Ga at 2.43 Å, 4 Zn (2 at 2.51 and 2 at 2.54 Å) and 4 Y at 3.10 Å"}, "lowest_mixture_of_other_formulas": [{"formula": "YZn2Ga2", "space_group": "I4/mmm", "share_of_atoms": 0.556, "formation_energy_eV_per_atom": -0.524, "structure_is_by_analogy": true}, {"formula": "YZn11", "space_group": "I4_1/amd", "share_of_atoms": 0.381, "formation_energy_eV_per_atom": -0.232, "structure_is_by_analogy": true}, {"formula": "Ga", "share_of_atoms": 0.064}], "energy_above_that_mixture_meV_per_atom": 46}, "structure": {"cell": {"a": 4.058, "b": 14.503, "c": 4.017}, "sites": [["Y", "2a", 0, 0, 0], ["Zn", "4i", 0, 0.3093, 0], ["Zn", "4j", 0, 0.1861, 0.5], ["Ga", "4j", 0, 0.4161, 0.5]], "relaxed_in": "r²SCAN", "before_relaxation": {"source": "a calculated one from the Alexandria database", "space_group": "Cmmm", "cell": {"a": 4.102, "b": 14.721, "c": 4.057}, "sites": [["Y", "2a", 0, 0, 0], ["Zn", "4i", 0, 0.3095, 0], ["Zn", "4j", 0, 0.1859, 0.5], ["Ga", "4j", 0, 0.4167, 0.5]]}}, "notes_on_the_results": {"notes": ["No lower state came from starting with parallel or opposed spins."]}, "run_times": {"relaxation_and_ground_state": ["The learned potential PET-MAD, first guess at the structure, which DFT may not use (7 atoms): 19 s on 4 vCPUs (Intel Xeon).", "r²SCAN single point, 9 runs: from 7 s (7 atoms, 280 k-points, light settings) to 25 s (14 atoms, 140 k-points, spin-polarised, light settings) on 4 vCPUs, summing to 2.4 min.", "r²SCAN single point, 2 runs (14 atoms, 144 k-points, spin-polarised, light settings): 8 s each on 16 vCPUs (AMD EPYC).", "r²SCAN relaxation, 2 runs (7 atoms): 7 s (336 k-points, 6 steps) and 11 s (792 k-points, 5 steps) on 16 vCPUs (AMD EPYC).", "r²SCAN single point with band energies (7 atoms, 400 k-points, bands at 302 k-points): 8 s on 16 vCPUs (AMD EPYC).", "Together these used 22 vCPU-minutes."]}}